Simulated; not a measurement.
{"formula": "Eu2O2Br", "space_group": "C2/m", "property": "plasma frequency and Fermi velocity", "method": {"name": "r²SCAN", "program": "The DFT code and BoltzTraP2 26.3.1", "known_error": "In our tests on 28 metals, its plasma frequencies missed the measured ones by 13% in the median and were mostly too high, most of all in the magnets Fe and FeSn, at 1.7 and 2.6 times the measured."}, "notes": ["BoltzTraP2 interpolated the bands from 770 irreducible k-points. The sums over the Fermi surface are at 300 K, without spin–orbit coupling. The plasma frequency is Drude's, unscreened. All electrons are taken to have one mean free path λ, which isn't calculated. Correlations that make electrons heavier are left out.", "r²SCAN puts europium's filled 4f states too high, so the real crystal may be a semiconductor, with no Fermi surface.", "These are the figures of the magnetic order that is given, and can change much with that order.", "The remaining notes are on the crystal's structure and ground state.", "A real form can lie above another if it is made at high pressure or temperature. DFT can also misrank two forms, as r²SCAN puts rutile above anatase, and hcp Co above bcc.", "r²SCAN can make the volume of a compound of divalent Eu 5% too small. It also binds trivalent Eu too weakly, by about 0.6 eV for each Eu atom beyond its usual error, in our test against measurement.", "r²SCAN can choose the wrong magnetic order in a metal."], "caution": "The crystal's structure or ground state is in some doubt; see the notes after the results.", "values": {"plasma_frequency_eV": 0.4, "rms_fermi_velocity_1e5_m_per_s": 0.28, "resistivity_times_mean_free_path_1e-16_ohm_m2": 97.2, "lowest_plasma_frequency_eV": 0.23, "highest_plasma_frequency_eV": 0.55, "resistivity_times_mean_free_path_along_best_axis_1e-16_ohm_m2": 57.0, "resistivity_times_mean_free_path_along_worst_axis_1e-16_ohm_m2": 240, "spin_polarisation_of_current_percent": 100}, "structure": {"cell": {"a": 12.841, "b": 3.979, "c": 9.668, "beta": 122.85}, "sites": [["Eu", "4i", 0.0448, 0, 0.3029], ["Eu", "4i", 0.3404, 0, 0.9462], ["O", "4i", 0.1473, 0, 0.9253], ["O", "4i", 0.45, 0, 0.8154], ["Br", "4i", 0.3297, 0, 0.3767]], "relaxed_in": "r²SCAN", "starting_structure": "a calculated one from the Materials Project"}, "ground_state": {"method": "r²SCAN", "program": "dft", "energy_above_hull_meV_per_atom": 39, "magnetic_order": "ferromagnetic", "kind_of_order_is_decided_in_this_method": false}, "notes_on_the_results": {"notes": ["The plasma frequency is 0.55 eV along b, 0.35 at 8° from the normal to the bc plane and 0.23 at 8° from c, with a root mean square of 0.40.", "The resistivity times λ is 57.0 × 10⁻¹⁶ Ω m² along b, 109 at 11° from the normal to the bc plane and 240 at 11° from c, with a harmonic mean of 97.2.", "The mean plasma frequency is 0.40 eV for the majority spin and 0.00 eV for the minority spin, which add in squares. In these sums the two spins have 1.65 and 0.00 states per eV and atom. With one relaxation time, the current's spin polarisation is 100%, in favour of the majority spin.", "The remaining notes are on the crystal's structure and ground state.", "The crystal lies 39 meV per atom above another structure of this formula, one built by analogy with a form of Tm₂O₂Te, in space group P-3m1.", "Its Eu has a moment of about 6 μB, which marks it as trivalent, or nearly so. The real trivalent ion has no moment in its ground state, since its orbital moment, which is left out here, cancels its spin. r²SCAN also puts its one empty majority-spin 4f level at or just above the Fermi level, which closes any real gap or makes it far too narrow.", "The magnetic order is undecided, since the lowest states are too close to rank with confidence.", "r²SCAN puts europium's filled 4f states too high, which often closes a gap, and then makes its magnetic order unreliable. In that functional the crystal's electrons nearly fill whole bands, so the real one may well be a semiconductor."]}, "run_times": {"this_property": ["r²SCAN single point with band energies, 6 runs (10 atoms, 450 k-points, spin-polarised): from 40 s (bands at 111 k-points) to 58 s (bands at 385 k-points) on 16 vCPUs (AMD EPYC), summing to 4.9 min.", "BoltzTraP2, band interpolation and Boltzmann transport, 3 runs (10 atoms, 12 bands): from 5 s (111 irreducible k-points) to 7 s (770 irreducible k-points) on 4 vCPUs (Intel Xeon), summing to 17 s.", "Together these used 79 vCPU-minutes."]}}